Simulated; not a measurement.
{"material": "amorphous SiO₂/largely crystalline HfO₂ with an oxide layer of 75% Ti and 25% Ho", "family": "dipole layers between amorphous silica and largely crystalline hafnia", "design": {"dopant": "Ho", "codopant": "Ti", "share": 75}, "added_cations_1e14_per_cm2": {"Ho": 1.81, "Ti": 5.44}, "method": "Learned potentials made this structure. NEP89 quenched the two films, and PET-MAD relaxed them, and then, with every mass set to 25 u, melted the middle of the stack at 5000 K, held it at 3200 K for 4.5 ps, cooled it to 1400 K in 9 ps and then to 100 K, and relaxed it. r²SCAN in our DFT code at 500 eV (PAW, Γ point, dipole correction) then relaxed it for up to 12 steps, towards 0.12 eV/Å. Atoms tagged 0 stayed where the potentials put them, and those tagged 2 moved as one body. The undoped stacks' and crystalline oxides' values were calculated beforehand in our DFT code, with the same PAW files. A threshold shift is the vacuum step of a blank, which is the same stack with a layer of HfO₂, less this stack's. The learned potential is poor for open 4f shells, so it melted Y in place of Ho, and only the DFT relaxation tells the two apart. There Ho is trivalent, with its 4f electrons held in the core, so their levels are left out of the gap.", "check_against_measurements": "This method missed its check: for six elements, differences between mean shifts were 0.32 V off, where 0.25 was allowed and predicting no change gives 0.44. That supports a large change's direction, and not its size. The other quantities are unchecked. No measured shift was compared for Ho. Measured with Ti alone, in other stacks: about +0.25 V for 1 nm of its oxide (Maeng et al., Applied Physics Letters 96, 082905, 2010).", "limits": "There is no silicon channel, gate metal or fixed charge, and the layer was put at the interface by hand. The potentials have no explicit long-range electrostatics. PET-MAD's energies favour large dipoles more than r²SCAN's do, so it probably exaggerates differences between layers. The slab's free faces can set its gap. The melt's height is fixed by an assumed volume for each oxide, which the added thickness mostly repeats.", "note": "This is one small glass. Its step scatters from glass to glass by 0.6 to 1.2 V, depending on the layer, so only the mean of many is a prediction. A state's shares are as our DFT code divides it among the atoms, and another division would give other shares.", "caution": "Some of these results are doubtful; see the notes after them.", "zero_of_the_shifts": "The blank only adds HfO₂ to HfO₂, which should shift nothing, yet its vacuum step lies 0.26 ± 0.05 V from that of the stack with no layer, for an unknown cause. So the zero of these shifts is unsure by about that much, and those from the blank were mostly more negative than the measured ones. This layer's mean shift is negative from the blank and positive from the stack with no layer, so the calculation doesn't show which way it moves a threshold.", "threshold_shift_of_all_cells_V": {"mean": -0.212, "standard_error": 0.063, "cells": 127, "mean_from_the_stack_with_no_layer": 0.057}, "r2SCAN": {"vacuum_step_hafnia_less_silica_eV": -1.205, "slab_gap_eV": 3.131, "highest_filled_state_shares": {"O": 0.94, "Si": 0.0, "Hf": 0.06, "Ti": 0.0, "Ho": 0.0}, "lowest_empty_state_shares": {"O": 0.21, "Si": 0.01, "Hf": 0.01, "Ti": 0.77, "Ho": 0.0}, "threshold_shift_V": -0.288, "largest_force_left_eV_per_angstrom": 0.093, "dopants": {"Ho": {"effective_coordination_number": 5.3, "oxygen_bond_angstrom": 2.232, "share_of_its_oxygens_on_Si": 0.0, "share_of_its_oxygens_on_Hf": 0.92}, "Ti": {"effective_coordination_number": 3.93, "oxygen_bond_angstrom": 1.825, "share_of_its_oxygens_on_Si": 0.38, "share_of_its_oxygens_on_Hf": 0.48}}, "Si_O_Si_bridges": 43, "oxygens_on_one_Si": 10, "O_O_bonds": 0}, "HSE06_on_that_structure": {"vacuum_step_hafnia_less_silica_eV": -1.27, "slab_gap_eV": 4.355}, "structure_from_the_learned_potentials": {"cell_angstrom": [10.5, 10.5, 29.0], "elements": "O Si Si O O Si Si O O Si O O Si O O O O O Si O O O O O O O O O Si O O Si O O O Si Si O O O Si O O O Si O O Si O O Si Si Si O Si O O O O Si O O Si Si Si O Si Si O O O O Hf Hf O Hf Hf O O O Hf Hf O O O O O O O O O O Hf O O O Hf Hf Hf O O O O O O Hf O Hf O O O O O O O O O Hf Hf Hf O O O Hf O O O Hf O O Hf Hf Hf O O Hf O O Hf O O Hf O Hf O Ti Ti Ti Ho O O O O O O O Ho O O O O Ti Ti O O O Ti", "tags": "10001011111010010011000010101010111011110000100001011100011010100010011012111211221212221212222112122111222112121122222121111112121121222211112211111111111111111111111", "positions_angstrom": [[10.274, 0.111, 9.933], [2.773, 7.508, 6.101], [5.548, 6.995, 6.905], [3.584, 1.217, 7.846], [2.422, 1.888, 10.097], [3.217, 6.475, 8.611], [9.541, 5.558, 10.628], [3.691, 3.678, 14.832], [4.205, 10.452, 10.138], [4.606, 0.1, 11.725], [7.607, 2.6, 9.302], [2.497, 7.604, 7.7], [2.286, 1.947, 11.713], [8.548, 8.969, 5.943], [0.393, 4.509, 6.679], [8.771, 0.857, 11.9], [6.854, 7.806, 7.417], [10.115, 5.268, 9.042], [3.794, 1.356, 9.412], [4.607, 9.187, 12.438], [9.142, 8.653, 8.513], [6.147, 5.694, 6.143], [2.276, 0.732, 5.713], [8.913, 0.657, 7.48], [9.251, 4.41, 11.808], [10.33, 0.14, 5.335], [0.906, 1.182, 12.108], [8.212, 4.478, 7.386], [10.242, 0.246, 11.551], [4.796, 1.503, 5.563], [8.06, 6.353, 10.63], [2.027, 4.667, 6.633], [2.784, 6.518, 10.121], [7.678, 8.989, 11.991], [4.966, 2.366, 9.879], [0.05, 9.358, 8.933], [6.133, 3.361, 9.431], [3.532, 1.12, 12.382], [6.122, 0.666, 11.889], [2.553, 7.691, 12.163], [6.69, 4.342, 6.844], [7.545, 0.778, 5.219], [4.416, 7.71, 5.948], [2.776, 3.269, 6.223], [7.486, 0.004, 11.356], [5.593, 3.934, 7.986], [2.401, 5.958, 5.665], [9.656, 5.201, 7.495], [9.346, 6.672, 6.884], [1.254, 5.441, 14.294], [8.824, 0.057, 5.948], [6.592, 5.896, 11.32], [1.604, 7.315, 10.89], [1.025, 8.446, 9.877], [1.202, 10.078, 6.041], [2.55, 5.073, 8.121], [4.798, 6.534, 8.265], [0.276, 6.439, 11.249], [6.211, 4.552, 10.504], [6.364, 1.635, 5.976], [9.54, 1.299, 16.131], [6.475, 1.238, 7.559], [10.387, 5.959, 14.92], [3.366, 1.736, 6.33], [7.773, 1.135, 8.542], [0.888, 9.844, 7.631], [4.195, 7.628, 12.476], [8.456, 7.984, 7.208], [6.737, 3.186, 5.731], [5.282, 6.866, 11.441], [7.514, 0.04, 9.721], [1.851, 8.677, 5.447], [4.615, 3.47, 19.595], [4.572, 2.235, 23.355], [9.682, 9.918, 20.126], [1.036, 3.805, 19.433], [1.181, 7.788, 19.801], [2.821, 1.087, 23.779], [1.049, 5.94, 18.831], [7.918, 4.68, 17.924], [2.819, 10.152, 22.252], [6.324, 10.151, 22.25], [3.22, 9.396, 16.569], [4.571, 3.488, 21.773], [10.382, 6.874, 16.265], [6.324, 8.778, 23.72], [9.822, 8.777, 23.731], [8.082, 8.74, 21.768], [6.069, 8.934, 15.929], [2.819, 6.339, 23.78], [6.494, 10.009, 20.14], [4.572, 0.763, 21.964], [9.819, 4.897, 22.256], [8.071, 6.016, 21.96], [6.322, 1.086, 23.778], [3.025, 7.35, 20.071], [8.077, 8.646, 19.644], [4.571, 7.486, 23.352], [9.719, 5.927, 18.0], [1.063, 8.74, 21.768], [8.074, 3.49, 21.771], [10.365, 3.937, 17.627], [1.359, 1.868, 19.17], [8.603, 2.046, 18.579], [1.07, 0.767, 21.963], [2.818, 4.899, 22.258], [4.57, 6.013, 21.965], [6.356, 0.885, 18.42], [6.287, 4.784, 20.074], [6.323, 3.528, 23.726], [1.143, 2.414, 14.54], [8.073, 0.766, 21.96], [9.714, 4.478, 20.132], [6.315, 2.236, 19.887], [1.07, 3.488, 21.776], [2.817, 8.779, 23.72], [6.321, 6.338, 23.779], [8.073, 2.233, 23.353], [6.321, 4.9, 22.255], [6.192, 6.07, 18.204], [4.572, 8.738, 21.768], [8.581, 9.022, 14.766], [4.97, 4.443, 17.917], [7.924, 3.524, 19.714], [7.508, 3.436, 14.621], [2.933, 9.978, 20.014], [9.573, 7.239, 19.607], [8.073, 7.486, 23.351], [6.412, 7.429, 19.79], [9.817, 3.525, 23.73], [3.017, 0.344, 18.209], [4.469, 7.579, 15.914], [1.068, 7.486, 23.352], [2.864, 4.341, 20.086], [9.818, 6.334, 23.78], [9.822, 10.148, 22.253], [9.821, 1.082, 23.781], [1.069, 6.014, 21.964], [4.621, 8.512, 19.671], [7.953, 9.944, 17.868], [7.925, 7.324, 17.583], [8.643, 3.047, 16.529], [2.821, 3.528, 23.731], [1.07, 2.233, 23.358], [2.527, 7.06, 16.002], [8.387, 4.628, 13.491], [0.657, 0.86, 15.336], [2.143, 3.834, 14.047], [5.52, 3.892, 15.811], [6.73, 2.235, 16.861], [1.519, 0.86, 16.875], [4.651, 7.328, 17.976], [0.845, 9.558, 15.012], [6.959, 5.526, 12.88], [9.441, 4.648, 15.227], [1.024, 8.96, 18.141], [10.235, 0.595, 18.39], [9.389, 6.583, 13.728], [4.903, 10.007, 18.247], [10.321, 9.308, 12.347], [4.419, 7.112, 13.96], [1.63, 8.528, 16.351], [7.702, 8.77, 16.386], [5.864, 6.042, 16.12], [4.247, 1.899, 18.376], [2.293, 3.454, 12.256], [8.975, 8.4, 13.151]]}, "structure_after_r2SCAN": {"cell_angstrom": [10.5, 10.5, 29.0], "elements": "O Si Si O O Si Si O O Si O O Si O O O O O Si O O O O O O O O O Si O O Si O O O Si Si O O O Si O O O Si O O Si O O Si Si Si O Si O O O O Si O O Si Si Si O Si Si O O O O Hf Hf O Hf Hf O O O Hf Hf O O O O O O O O O O Hf O O O Hf Hf Hf O O O O O O Hf O Hf O O O O O O O O O Hf Hf Hf O O O Hf O O O Hf O O Hf Hf Hf O O Hf O O Hf O O Hf O Hf O Ti Ti Ti Ho O O O O O O O Ho O O O O Ti Ti O O O Ti", "tags": "10001011111010010011000010101010111011110000100001011100011010100010011012111211221212221212222112122111222112121122222121111112121121222211112211111111111111111111111", "positions_angstrom": [[10.289, 0.165, 9.882], [2.773, 7.508, 6.101], [5.548, 6.995, 6.905], [3.584, 1.217, 7.846], [2.412, 1.929, 10.046], [3.217, 6.475, 8.611], [9.575, 5.643, 10.582], [3.919, 3.985, 14.634], [4.223, 10.519, 10.147], [4.613, 0.209, 11.728], [7.604, 2.603, 9.3], [2.497, 7.604, 7.7], [2.3, 2.089, 11.655], [8.548, 8.969, 5.943], [0.393, 4.509, 6.679], [8.781, 0.966, 11.85], [6.854, 7.806, 7.417], [10.115, 5.268, 9.042], [3.803, 1.408, 9.403], [4.646, 9.298, 12.447], [9.142, 8.653, 8.513], [6.147, 5.694, 6.143], [2.276, 0.732, 5.713], [8.913, 0.657, 7.48], [9.299, 4.493, 11.74], [10.33, 0.14, 5.335], [0.872, 1.398, 12.058], [8.212, 4.478, 7.386], [10.263, 0.391, 11.485], [4.796, 1.503, 5.563], [8.105, 6.446, 10.534], [2.027, 4.667, 6.633], [2.788, 6.511, 10.119], [7.688, 9.099, 11.994], [4.953, 2.436, 9.895], [0.05, 9.358, 8.933], [6.147, 3.397, 9.438], [3.509, 1.224, 12.358], [6.129, 0.786, 11.885], [2.627, 7.8, 12.097], [6.69, 4.342, 6.844], [7.545, 0.778, 5.219], [4.416, 7.71, 5.948], [2.776, 3.269, 6.223], [7.485, 0.1, 11.354], [5.593, 3.934, 7.986], [2.401, 5.958, 5.665], [9.656, 5.201, 7.495], [9.346, 6.672, 6.884], [1.409, 5.718, 14.073], [8.824, 0.057, 5.948], [6.64, 6.006, 11.236], [1.647, 7.373, 10.871], [1.066, 8.488, 9.85], [1.202, 10.078, 6.041], [2.55, 5.073, 8.121], [4.798, 6.534, 8.265], [0.304, 6.52, 11.212], [6.264, 4.626, 10.467], [6.364, 1.635, 5.976], [9.787, 1.562, 15.946], [6.475, 1.238, 7.559], [10.551, 6.182, 14.751], [3.366, 1.736, 6.33], [7.773, 1.135, 8.542], [0.888, 9.844, 7.631], [4.276, 7.726, 12.387], [8.456, 7.984, 7.208], [6.737, 3.186, 5.731], [5.346, 7.006, 11.306], [7.502, 0.057, 9.723], [1.851, 8.677, 5.447], [4.862, 3.752, 19.388], [4.818, 2.551, 23.135], [9.924, 10.239, 19.897], [1.282, 4.102, 19.225], [1.416, 8.11, 19.593], [3.067, 1.403, 23.559], [1.295, 6.259, 18.635], [8.166, 4.961, 17.729], [3.065, 10.469, 22.032], [6.57, 10.467, 22.03], [3.469, 9.668, 16.32], [4.818, 3.804, 21.553], [10.58, 7.12, 16.068], [6.57, 9.094, 23.5], [10.068, 9.094, 23.511], [8.329, 9.056, 21.548], [6.256, 9.176, 15.673], [3.066, 6.656, 23.56], [6.728, 10.316, 19.928], [4.818, 1.08, 21.744], [10.065, 5.214, 22.036], [8.317, 6.332, 21.74], [6.569, 1.402, 23.558], [3.254, 7.652, 19.872], [8.319, 8.958, 19.437], [4.817, 7.802, 23.132], [9.966, 6.211, 17.831], [1.31, 9.056, 21.548], [8.32, 3.806, 21.551], [10.63, 4.243, 17.428], [1.583, 2.162, 18.95], [8.902, 2.355, 18.388], [1.317, 1.083, 21.743], [3.064, 5.215, 22.038], [4.816, 6.329, 21.745], [6.553, 1.161, 18.23], [6.529, 5.084, 19.861], [6.569, 3.844, 23.506], [1.392, 2.743, 14.399], [8.32, 1.083, 21.74], [9.953, 4.8, 19.909], [6.566, 2.536, 19.68], [1.316, 3.805, 21.556], [3.063, 9.095, 23.5], [6.568, 6.654, 23.559], [8.32, 2.55, 23.134], [6.568, 5.216, 22.035], [6.445, 6.344, 18.01], [4.819, 9.054, 21.548], [8.834, 9.284, 14.67], [5.233, 4.703, 17.708], [8.166, 3.813, 19.51], [7.688, 3.629, 14.503], [3.159, 10.27, 19.793], [9.818, 7.559, 19.415], [8.319, 7.802, 23.131], [6.656, 7.734, 19.577], [10.063, 3.842, 23.51], [3.255, 0.62, 17.99], [4.681, 7.81, 15.736], [1.314, 7.803, 23.133], [3.115, 4.626, 19.857], [10.064, 6.65, 23.56], [10.068, 10.464, 22.034], [10.067, 1.399, 23.561], [1.315, 6.33, 21.744], [4.855, 8.782, 19.46], [8.15, 10.247, 17.664], [8.159, 7.614, 17.402], [8.879, 3.302, 16.376], [3.067, 3.845, 23.511], [1.317, 2.549, 23.138], [2.725, 7.332, 15.835], [8.492, 4.827, 13.395], [0.89, 1.154, 15.124], [2.371, 4.142, 13.846], [5.742, 4.16, 15.628], [6.959, 2.521, 16.715], [1.764, 1.134, 16.655], [4.875, 7.568, 17.779], [1.084, 9.865, 14.782], [7.021, 5.681, 12.797], [9.642, 4.852, 15.067], [1.26, 9.284, 17.922], [10.492, 0.889, 18.16], [9.469, 6.768, 13.608], [5.127, 10.259, 18.02], [10.402, 9.446, 12.247], [4.552, 7.147, 13.832], [1.868, 8.837, 16.135], [7.873, 9.046, 16.221], [6.13, 6.294, 15.93], [4.487, 2.166, 18.193], [2.422, 3.63, 12.077], [9.064, 8.566, 13.072]]}, "notes_on_the_results": {"known_limit": "Where our DFT code holds a lanthanide's 4f shell in the core, it uses pslibrary's PAW files with an added f projector. That projector was set by agreement with VASP, so a repeat in VASP isn't wholly independent. "}, "run_times": ["melt and quench of 2 cells with the learned potential PET-MAD, 64 runs (167 atoms): 1,998 to 6,622 s each on 4 vCPUs (AMD EPYC, Intel Xeon).", "r²SCAN relaxation in our DFT code, 128 runs (167 atoms): 124 to 1,223 s each on 16 vCPUs (AMD EPYC, Intel Xeon).", "HSE06 single point in our DFT code, 4 runs (167 atoms): 518 to 1,206 s each on 16 vCPUs (AMD EPYC, Intel Xeon)."]}